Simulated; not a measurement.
{"formula": "RbSnF5", "space_group": "C2/c", "property": "orbital make-up of the electronic states", "method": {"name": "r²SCAN, with Löwdin's projections of the states", "program": "our DFT code", "known_error": "In our tests on 61 crystals, our DFT code and VASP agreed within 0.05 eV on a centre and 1 point on a share nine times in ten, but another choice of orbitals often changes a share by 10 to 60% of itself, and typically moves a centre by 0.1 eV, or by 0.3 for an early metal's d and 0.7 for a metal's p."}, "notes": ["Our DFT code projects the states on free atoms' orbitals, made orthogonal by Löwdin's method, and our own script averages over energy, so counts and shares are approximate.", "A shell's centre is the mean energy of the middle 80% of its filled states, over all its element's atoms, and its marks are the means around their 10% and 90% points. Its count includes its share of the bonds, so a formally empty shell has one too.", "What a shell has below the lowest energy that is counted, as in the 2s bands of N, O and F, is left out, so its count can be short.", "Energies are from the valence-band top, and states are counted down to −12 eV, or −17 for Rb 4p and Sn 5s. A shell may have gaps between its marks, so its centre is a mean and needn't be a level. Weight in a distant band can pull a mark far out, and the centre too.", "The shares of the highest filled and the lowest empty state are means over any states that are degenerate with them. Those within 0.3 eV can differ, since a flatter band nearby can outweigh that state.", "The rest of the states lies in shells that aren't named, such as most elements' outer s, or in no orbital, as between the atoms. At the lowest empty state it is so large that the named shells are a poor description. Most metals' empty p shells aren't projected on, so their neighbours' counts and shares take in part of that weight.", "These states are calculated without spin–orbit coupling, which would split Rb 4p and Sn 5p.", "The remaining notes are on the crystal's structure and ground state.", "The gap of a halide in r²SCAN is typically 25 to 35% too narrow, by our tests."], "values": {"filled_shells": {"Rb 4p": {"electrons_per_atom": 6.0, "centre_eV": -6.07, "lower_mark_eV": -6.3, "upper_mark_eV": -5.5}, "Sn 5s": {"electrons_per_atom": 0.5, "centre_eV": -5.24, "lower_mark_eV": -6.3, "upper_mark_eV": -3.3}, "Sn 5p": {"electrons_per_atom": 0.6, "centre_eV": -2.78, "lower_mark_eV": -4.9, "upper_mark_eV": -1.1}, "F 2p": {"electrons_per_atom": 5.6, "centre_eV": -1.23, "lower_mark_eV": -3.4, "upper_mark_eV": -0.3}}, "shares_within_0.3_eV_of_the_valence_band_top_percent": {"F 2p": 100}, "shares_within_0.3_eV_of_the_conduction_band_bottom_percent": {"Sn 5s": 42, "F 2p": 21, "Sn 5p": 1, "the rest": 36}, "shares_of_the_highest_filled_state_percent": {"F 2p": 100}, "shares_of_the_lowest_empty_state_percent": {"Sn 5s": 38, "F 2p": 19, "the rest": 43}}, "structure": {"cell": {"a": 10.136, "b": 7.696, "c": 8.196, "beta": 113.09}, "sites": [["Rb", "4e", 0, 0.474, 0.25], ["Sn", "4a", 0, 0, 0], ["F", "4e", 0, 0.0405, 0.25], ["F", "8f", 0.0099, 0.2515, 0.9775], ["F", "8f", 0.2065, 0.0131, 0.6017]], "relaxed_in": "r²SCAN", "starting_structure": "a calculated one from the Alexandria database"}, "ground_state": {"method": "r²SCAN", "program": "our DFT code", "energy_above_hull_meV_per_atom": 18, "magnetic_order": "none"}, "notes_on_the_results": {"notes": ["The highest energy at which Rb 4p holds most of the states is −5.87 eV, with no empty range between that and the next filled states.", "The remaining notes are on the crystal's structure and ground state.", "The crystal lies 18 meV per atom above another structure of this formula, one built by analogy with a form of RbIrF₅, in space group C2/c too but 16% smaller in volume."]}, "run_times": {"this_property": ["Our DFT code, r²SCAN single point with density of states (14 atoms, 100 k-points, 800-point k-mesh for the density of states): 24 s on 16 vCPUs (AMD EPYC)."]}}